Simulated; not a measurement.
{"formula": "Nd3O3(PO4)", "space_group": "C2/m", "property": "Bader charges", "method": {"name": "r²SCAN, with Bader's analysis of the density", "program": "our DFT code", "known_error": "In our tests on ten compounds of lanthanides with 4f in the core, our DFT code's charge on the lanthanide was 0.03 to 0.08 e higher than VASP's, and no other element's differed by more."}, "notes": ["Sites are numbered by element in the order of the structure's list, and are given only where an element's atoms differ by 0.05 e or more.", "A Bader charge is not an oxidation state: in a salt it's usually smaller, and in an alloy it also counts how the atoms share the space.", "Our own script averages the atoms' charges, and gives any maximum of the density on a bond between two like atoms of a non-metal or metalloid to those atoms.", "The remaining notes are on the crystal's structure and ground state.", "Nd is calculated as trivalent, with its 4f electrons held in the core, so their moment and levels are left out. Its PAW file is pslibrary's, regenerated with an added f projector that was set by agreement with VASP.", "The gap in r²SCAN is usually too narrow, but the 4f levels that are left out, above all Pr's and Tb's, can really lie inside a wide gap, and make the real one narrower still."], "values": {"mean_charges_e": {"Nd": 2.22, "P": 3.86, "O": -1.5}, "charges_of_unlike_sites_e": {"O1": -1.41, "O2": -1.57, "O3": -1.59, "O4": -1.58, "O5": -1.58, "O6": -1.58, "O7": -1.58, "O8": -1.39, "O9": -1.58, "O10": -1.59, "O11": -1.59, "O12": -1.4, "O13": -1.4, "O14": -1.41}, "mean_basin_volumes_Å3": {"Nd": 17.4, "P": 2.8, "O": 15.4}}, "structure": {"cell": {"a": 13.047, "b": 13.253, "c": 12.348, "beta": 108.51}, "sites": [["Nd", "4g", 0, 0.1902, 0], ["Nd", "8j", 0.0064, 0.1729, 0.3118], ["Nd", "8j", 0.151, 0.3273, 0.5539], ["Nd", "8j", 0.178, 0.3457, 0.2282], ["Nd", "8j", 0.1809, 0.3431, 0.8877], ["P", "4i", 0.1632, 0, 0.8885], ["P", "4i", 0.1674, 0, 0.2655], ["P", "4i", 0.4958, 0, 0.6802], ["O", "4h", 0, 0.2134, 0.5], ["O", "4i", 0.0731, 0, 0.3186], ["O", "4i", 0.2016, 0, 0.7813], ["O", "4i", 0.2642, 0, 0.9959], ["O", "4i", 0.2736, 0, 0.3694], ["O", "4i", 0.3878, 0, 0.7092], ["O", "4i", 0.408, 0, 0.2086], ["O", "8j", 0.0016, 0.2859, 0.1635], ["O", "8j", 0.0025, 0.4041, 0.3885], ["O", "8j", 0.0965, 0.0954, 0.8878], ["O", "8j", 0.1592, 0.0964, 0.1936], ["O", "8j", 0.1618, 0.2441, 0.7222], ["O", "8j", 0.1691, 0.2735, 0.0555], ["O", "8j", 0.1739, 0.2528, 0.3884]], "relaxed_in": "r²SCAN", "starting_structure": "a calculated one from the Materials Project"}, "ground_state": {"method": "r²SCAN", "program": "our DFT code", "energy_above_hull_meV_per_atom": 0, "magnetic_order_without_4f_moments": "none"}, "notes_on_the_results": {"notes": ["The basins leave out 4% of the cell, where the density is under 0.001 electrons per bohr³.", "The remaining notes are on the crystal's structure and ground state.", "The crystal's relaxation began in space group Cm with 66 atoms in the primitive cell, and ended within 0.03 Å of the higher symmetry of space group C2/m."]}, "run_times": {"this_property": ["Our DFT code, r²SCAN single point with Bader charges (66 atoms, 45 k-points): 2.2 min on 16 vCPUs (Intel Xeon)."]}}